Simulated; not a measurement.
{"formula": "Li2CdUS4", "space_group": "P2/m", "property": "orbital make-up of the electronic states", "method": {"name": "r²SCAN, with Löwdin's projections of the states", "program": "our DFT code", "known_error": "In our tests on 61 crystals, our DFT code and VASP agreed within 0.05 eV on a centre and 1 point on a share nine times in ten, but another choice of orbitals often changes a share by 10 to 60% of itself, and typically moves a centre by 0.1 eV, or by 0.3 for an early metal's d and 0.7 for a metal's p."}, "notes": ["Our DFT code projects the states on free atoms' orbitals, made orthogonal by Löwdin's method, and our own script averages over energy, so counts and shares are approximate.", "A shell's centre is the mean energy of the middle 80% of its filled states, over all its element's atoms, and its marks are the means around their 10% and 90% points. Its count includes its share of the bonds, so a formally empty shell has one too.", "In our tests against measurement (in arXiv:1505.05245 and arXiv:2007.11150), r²SCAN put the d states of Zn and Cd 1.6 to 3.2 eV too high.", "In reality the 5f states of U are much changed by spin–orbit coupling and by correlation, which are left out, so their figures are only a rough guide.", "The shares of the highest filled and the lowest empty state are means over any states that are degenerate with them. Those within 0.3 eV can differ, since a flatter band nearby can outweigh that state.", "The rest of the states lies in shells that aren't named, such as most elements' outer s, or in no orbital, as between the atoms. Most metals' empty p shells aren't projected on, so their neighbours' counts and shares take in part of that weight.", "The d shell of U is wide enough to take in part of the neighbours' states, so its weight in the filled states can be too high.", "The remaining notes are on the crystal's structure and ground state.", "A partly filled 5f shell has several states in r²SCAN, and a calculation can end in one that is up to 0.1 eV per atom above the lowest, with another gap and another ranking of the magnetic orders.", "The ground state's moments on uranium are the spins alone, without the orbital moments that spin–orbit coupling brings. The real moments on uranium, and their order, may be quite different, or they may vanish.", "r²SCAN puts the filled 5f levels of uranium too high and the empty ones too low, so the real gap may be much wider than r²SCAN's.", "r²SCAN can choose the wrong magnetic order, or give one to a crystal that really has none."], "caution": "The crystal's structure or ground state is in some doubt; see the notes after the results.", "structure": {"cell": {"a": 6.556, "b": 3.935, "c": 6.587, "beta": 109.37}, "sites": [["Li", "1a", 0, 0, 0], ["Li", "1e", 0.5, 0.5, 0], ["Cd", "1f", 0, 0.5, 0.5], ["U", "1g", 0.5, 0, 0.5], ["S", "2m", 0.249, 0, 0.7461], ["S", "2n", 0.2562, 0.5, 0.2427]], "relaxed_in": "r²SCAN", "starting_structure": "a calculated one from the Alexandria database"}, "values": {"filled_shells": {"Cd 4d": {"electrons_per_atom": 10.0, "centre_eV": -8.96, "lower_mark_eV": -9.1, "upper_mark_eV": -8.8}, "U 6d": {"electrons_per_atom": 2.4, "centre_eV": null, "lower_mark_eV": null, "upper_mark_eV": -2.6}, "U 5f": {"electrons_per_atom": 2.9, "centre_eV": -1.16, "lower_mark_eV": -3.0, "upper_mark_eV": -0.3}, "S 3p": {"electrons_per_atom": 4.8, "centre_eV": -3.2, "lower_mark_eV": -4.8, "upper_mark_eV": -1.9}}, "shares_within_0.3_eV_of_the_valence_band_top_percent": {"U 5f": 83, "S 3p": 12, "U 6d": 4, "the rest": 2}, "shares_within_0.3_eV_of_the_conduction_band_bottom_percent": {"U 5f": 81, "S 3p": 13, "U 6d": 1, "the rest": 5}, "shares_of_the_highest_filled_state_percent": {"U 5f": 85, "S 3p": 14, "the rest": 1}, "shares_of_the_lowest_empty_state_percent": {"U 5f": 87, "S 3p": 8, "the rest": 5}, "other_spins_edge_below_the_valence_band_top_eV": 1.34, "other_spins_edge_above_the_conduction_band_bottom_eV": 0.81, "top_and_bottom_have_opposite_spins": false}, "ground_state": {"method": "r²SCAN", "program": "our DFT code", "energy_above_hull_meV_per_atom": 31, "magnetic_order": "ferromagnetic", "kind_of_order_is_decided_in_this_method": false}, "notes_on_the_results": {"notes": ["Part of U 6d lies far down, among the s bands, which pull its lower mark down to −13.2 eV, and can pull its centre too, which comes out at −5.54 eV, so neither is given as a value.", "Energies are from the valence-band top, and states are counted down to −12 eV, or −17 for Cd 4d, U 6d and S 3p. A shell may have gaps between its marks, so its centre is a mean and needn't be a level. Weight in a distant band can pull a mark far out, and the centre too.", "The remaining notes are on the crystal's structure and ground state.", "The magnetic order is undecided, since the lowest states are too close to rank with confidence.", "The gap depends on the order: in r²SCAN and on the same k-points, another state, with opposed spins and no net moment, has a gap that is 0.12 eV wider.", "The magnetic order is in doubt, since the runs that ranked the orders may have filled the orbitals differently."]}, "run_times": {"this_property": ["Our DFT code, r²SCAN single point with density of states, 2 runs (8 atoms, 1,134-point k-mesh for the density of states, spin-polarised): 41 s (200 k-points) and 95 s (539 k-points) on 16 vCPUs."]}}